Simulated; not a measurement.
{"formula": "PbS", "space_group": "Fm-3m", "property": "a dopant's or impurity's charge states, levels and formation energy", "of": {"defect": "interstitial O"}, "series": ["Guests between the atoms in PbS (Fm-3m)", "O between the atoms in different crystals"], "results": {"r²SCAN+rVV10": {"method": {"name": "r²SCAN+rVV10 supercell at one k-point, searched from several starting structures in PBEsol, corrected for its size, and set against HSE06's band edges, with the energies of the states that are stable or nearly so from a larger supercell of 128 atoms at four k-points", "program": "VASP 6.6.1 for the supercells and the alignment of the band edges, and our DFT code for the host's permittivities, gap in HSE06 and competing phases, with our own scripts for the search, the relaxations and the size correction", "known_error": "As it's run here, against 10 measured levels of interstitials (all in Si or Ge), this method was 0.08 eV off on average, or 7% of the gap (18% at worst), where guessing mid-gap is 27% off. Any that it didn't find in the gap (2) count as at its edge. That passed our mark. For impurities of all sorts it missed our pass mark in Ge, since it lacked over a fifth of the levels and it often mistook the change from one guest to another: 29 levels were 24% of the gap off on average, and mostly too high. The tests of the method as it's run here weren't blind: the calculation, and our rules for which values count, were refined after results on those cases had been seen, though nothing was fitted to them. Formation energies were checked only for 8 interstitial 3d metals in Si, and were 0.43 eV (16%) from measured ones on average, and mostly too low.", "formation_energies": "They are VASP's, all raised by 0.03 eV, which is our DFT code's difference from it on single points at a charge of −2, each with its own elements. That is because VASP's PAW files here are lighter."}, "values": {"host_band_gap_in_HSE06_eV": 0.8, "stable_charges": [0, -2], "further_charges_may_be_stable": true, "transition_levels": [{"charges": "0/-2", "above_valence_band_eV": 0.23, "below_conduction_band_eV": 0.57}], "formation_energy_with_fermi_level_at_valence_band_top_eV": {"0": 1.75, "-2": 2.22}, "formation_energy_with_fermi_level_in_mid_gap_eV": 1.42, "growth_for_these_energies": {"favours_the_defect": "most", "chemical_potentials_from_elements_at_0_K_eV": {"O": -2.12}, "in_equilibrium_with": ["solid PbSO₄"]}}, "bader_charges": {"method": "Bader's partition of r²SCAN+rVV10's density in our DFT code, on VASP's structures and spins, in units of e. They are usually much smaller than formal charges.", "by_the_cell's_charge": {"0": {"guest": -1.18, "nearest_neighbours": [{"element": "S", "count": 1, "mean_charge": -0.03, "in_the_perfect_crystal": -1.06}]}, "−2": {"guest": -1.23, "nearest_neighbours": [{"element": "Pb", "count": 4, "mean_charge": 1.12, "in_the_perfect_crystal": 1.06}]}}}, "second_code": {"method": "Our DFT code repeated the stable states in r²SCAN+rVV10 as single points on VASP's structures and spins, with its own PAW files and its own energies of the elements. It then searched each for a lower electronic state, with the spin free and the atoms held. The structures, the band edges, any change in a larger supercell and any hydrogen-like estimate are taken from the first calculation, so those aren't checked.", "levels_above_valence_band": {"(0/−2)": {"VASP_eV": 0.23, "dft_eV": 0.2, "difference_as_percent_of_the_gap": -4.4}}, "formation_energy_from_the_elements_in_mid_gap": {"VASP_eV": -0.73, "dft_eV": -0.71, "difference_as_percent": 3.8}, "search_by_charge": {"0": "It found no state more than 0.05 eV lower.", "−2": "It found no state more than 0.05 eV lower."}}}, "HSE06": {"method": {"name": "HSE06 supercell at one k-point, with the atoms relaxed from where r²SCAN+rVV10 left them after a search in PBEsol, and corrected for its size, with r²SCAN+rVV10's changes of energy in a larger supercell of 128 atoms at four k-points", "program": "Our DFT code, after the semilocal runs in VASP 6.6.1, with our own scripts for the search, the relaxations and the size correction", "known_error": "As it's run here, against 9 measured levels of interstitials (all in Si or Ge), this method was 0.13 eV off on average, or 12% of the gap (28% at worst), where guessing mid-gap is 26% off. Any that it didn't find in the gap (2) count as at its edge. That missed our pass mark, since it lacked over a fifth of the levels. It gave no value for 1 more. For impurities of all sorts it missed our pass mark in Ge, since it lacked over a fifth of the levels and it often mistook the change from one guest to another: 30 levels were 24% of the gap off on average, and mostly too high. The tests of the method as it's run here weren't blind: the calculation, and our rules for which values count, were refined after results on those cases had been seen, though nothing was fitted to them."}, "values": {"host_band_gap_eV": 0.8, "stable_charges": [0, -2], "further_charges_may_be_stable": true, "transition_levels": [{"charges": "0/-2", "above_valence_band_eV": 0.34, "below_conduction_band_eV": 0.47}]}}, "DD-RSH-CAM": {"method": {"name": "DD-RSH-CAM supercell at one k-point, with the atoms relaxed from where r²SCAN+rVV10 left them after a search in PBEsol, and corrected for its size, with r²SCAN+rVV10's changes of energy in a larger supercell of 128 atoms at four k-points", "program": "Our DFT code, after the semilocal runs in VASP 6.6.1, with our own scripts for the search, the relaxations and the size correction", "known_error": "As it's run here, against 9 measured levels of interstitials (all in Si or Ge), this method was 0.23 eV off on average, or 20% of the gap (54% at worst), and mostly too high, where guessing mid-gap is 26% off. Any that it didn't find in the gap (2) count as at its edge. That missed our pass mark, since it lacked over a fifth of the levels. It gave no value for 1 more. For impurities of all sorts it missed our pass mark in Ge, since it lacked over a fifth of the levels and it often mistook the change from one guest to another: 30 levels were 23% of the gap off on average, and mostly too high. The tests of the method as it's run here weren't blind: the calculation, and our rules for which values count, were refined after results on those cases had been seen, though nothing was fitted to them."}, "values": {"host_band_gap_eV": 0.59, "stable_charges": [0, -2], "further_charges_may_be_stable": true, "transition_levels": [{"charges": "0/-2", "above_valence_band_eV": 0.26, "below_conduction_band_eV": 0.33}]}}}, "agreement": "The functionals r²SCAN+rVV10, HSE06 and DD-RSH-CAM agree that this defect can turn negative (an acceptor level), and that it is stable at a charge of 0 and −2. A level counts here however deep it is, and needn't dope the crystal. Further charges may be stable in each. The one level that can be compared is (0/−2): r²SCAN+rVV10, HSE06 and DD-RSH-CAM put it 29%, 42% and 44% of the way up their gaps, and differ by 15% of the gap. These results aren't independent: the hybrids start from r²SCAN+rVV10's structures and spins, or from each other's, and try no other charge, and r²SCAN+rVV10 takes HSE06's band edges.", "formation_energy_from_the_elements_in_mid_gap": {"about": "The guest comes from its element at 0 K, and any atom that it replaces returns to its own, so no compound limits their chemical potentials. The Fermi level is in the middle of HSE06's gap, and each method has its own lowest charge there. The elements have r²SCAN's structures and magnetic orders in each method, but for weak moments and moves worth under 0.05 eV, and any change that r²SCAN found in a larger supercell is added in each. Unless it's noted otherwise, the r²SCAN and rev-vdW-DF2 values are VASP's, shifted by our DFT code's difference from it on single points in r²SCAN. The HSE06 value comes from the same code and supercells as its levels, with no dispersion forces. The rev-vdW-DF2 value comes from single points in VASP on r²SCAN's structures and spins, at each charge within 0.5 eV of the lowest in r²SCAN. HSE06's and rev-vdW-DF2's formation energies haven't been checked against measurements.", "r²SCAN+rVV10": {"program": "VASP, shifted towards our DFT code", "charge": -2, "energy_eV": -0.71}, "HSE06": {"program": "our DFT code", "charge": -2, "energy_eV": -0.17, "by_charge_with_fermi_level_at_valence_band_top_eV": {"0": -0.04, "−2": 0.64}}, "rev-vdW-DF2": {"program": "VASP, shifted towards our DFT code", "charge": -2, "energy_eV": -0.78}, "agreement": {"on_the_sign": "they agree", "spread_eV": 0.61, "spread_as_percent_of_the_mean_size": 110}}, "explaining_quantities": {"about": "These are for the first supercell, and the charges that came out stable, except those whose energy is only an estimate. Each functional relaxes from the last one's structure, and stops once it's predicted to gain under 8 meV more (16 in r²SCAN, after its first step), so distances may be a few hundredths of an Å off its own minimum, or still the last one's. One k-point can split bonds that should be equal, by as much as 6% for a soft centre in a narrow gap, and so a splitting of that size doesn't show a real distortion. A guest's move off its site may be false too. Orbitals are Kohn–Sham ones at the supercell's one k-point, which misses the band edges, and count from that functional's own valence-band top with no correction for the cell's charge, so they aren't transition levels. The nearest atoms needn't all be bonded.", "host_band_edges_on_r²SCAN+rVV10's_structure_with_the_mean_potentials_aligned": {"r²SCAN+rVV10": {"valence_band_top_eV": 0.0, "conduction_band_bottom_eV": 0.6}, "HSE06": {"valence_band_top_eV": -0.15, "conduction_band_bottom_eV": 0.66}}, "host_static_permittivity_in_r²SCAN_principal_values": [217.1, 217.1, 217.1], "r²SCAN+rVV10": {"moments_and_shares": "within VASP's atomic spheres", "by_charge": {"0": {"no_atom_moved_in_this_functional": true, "nearest_atoms_Å": {"S": [1.66], "Pb": [2.44, 2.47, 2.71]}, "largest_move_of_a_host_atom_Å": 0.54, "the_cell's_moment_μB": 0, "highest_filled_orbital": {"eV": -0.34, "percent_on_the_guest": 2}, "lowest_empty_orbital": {"eV": 0.95, "percent_on_the_guest": 0}}, "-2": {"nearest_atoms_Å": {"Pb": [2.3, 2.3, 2.31, 2.31]}, "largest_move_of_a_host_atom_Å": 0.33, "the_cell's_moment_μB": 0, "highest_filled_orbital": {"eV": -0.32, "percent_on_the_guest": 0}, "lowest_empty_orbital": {"eV": 0.95, "percent_on_the_guest": 0}}}}, "HSE06": {"moments_and_shares": "Hirshfeld's and Voronoi's, in our DFT code", "by_charge": {"0": {"nearest_atoms_Å": {"S": [1.63], "Pb": [2.44, 2.48, 2.74]}, "largest_move_of_a_host_atom_Å": 0.52, "the_cell's_moment_μB": 0, "highest_filled_orbital": {"eV": -0.4, "percent_on_the_guest": 1}, "lowest_empty_orbital": {"eV": 1.18, "percent_on_the_guest": 0}}, "-2": {"nearest_atoms_Å": {"Pb": [2.3, 2.3, 2.3, 2.3]}, "largest_move_of_a_host_atom_Å": 0.32, "the_cell's_moment_μB": 0, "highest_filled_orbital": {"eV": -0.38, "percent_on_the_guest": 0}, "lowest_empty_orbital": {"eV": 1.18, "percent_on_the_guest": 0}}}}, "DD-RSH-CAM": {"moments_and_shares": "Hirshfeld's and Voronoi's, in our DFT code", "by_charge": {"0": {"nearest_atoms_Å": {"S": [1.61], "Pb": [2.44, 2.48, 2.76]}, "largest_move_of_a_host_atom_Å": 0.51, "the_cell's_moment_μB": 0, "highest_filled_orbital": {"eV": -0.44, "percent_on_the_guest": 1}, "lowest_empty_orbital": {"eV": 0.98, "percent_on_the_guest": 0}}, "-2": {"nearest_atoms_Å": {"Pb": [2.28, 2.29, 2.29, 2.29]}, "largest_move_of_a_host_atom_Å": 0.32, "the_cell's_moment_μB": 0, "highest_filled_orbital": {"eV": -0.41, "percent_on_the_guest": 0}, "lowest_empty_orbital": {"eV": 0.98, "percent_on_the_guest": 0}}}}}, "structure": {"host": {"relaxed_in": "r²SCAN+rVV10", "relaxed_by": "our DFT code", "cell": {"a": 5.942}, "sites": [["Pb", "4a", 0, 0, 0], ["S", "4b", 0.5, 0.5, 0.5]], "starting_structure": "a measured one from the Crystallography Open Database"}, "defect_in_r²SCAN+rVV10": {"supercell_vectors_Å": [[8.913, 0.0, -8.913], [0.0, 8.913, -8.913], [8.913, 8.913, 0.0]], "the_16_nearest_atoms_from_the_guest_by_charge_Å": {"0": [["S", -1.04, 0.66, 1.12], ["Pb", -0.64, 0.38, -2.33], ["Pb", 2.34, 0.38, 0.68], ["Pb", -0.69, -2.5, 0.78], ["S", 2.34, 0.39, -2.27], ["S", -0.71, -2.61, -2.22], ["S", 2.25, -2.6, 0.75], ["Pb", -0.69, 3.51, 0.8], ["Pb", -3.86, 0.38, 0.74], ["Pb", -0.67, 0.37, 3.94], ["S", -0.71, 3.37, -2.2], ["Pb", 2.3, -2.59, -2.21], ["S", 2.22, 3.39, 0.74], ["S", -3.64, 0.39, -2.17], ["S", 2.23, 0.39, 3.72], ["S", -3.73, -2.58, 0.75]], "-2": [["Pb", 1.35, -1.3, -1.34], ["Pb", -1.34, -1.3, 1.35], ["Pb", -1.33, 1.33, -1.33], ["Pb", 1.33, 1.33, 1.34], ["S", -1.66, -1.65, -1.67], ["S", 1.67, -1.66, 1.67], ["S", 1.66, 1.7, -1.67], ["S", -1.66, 1.7, 1.67], ["S", -1.48, -4.41, 1.49], ["S", 1.49, -4.42, -1.49], ["S", 1.47, 4.46, 1.47], ["S", 1.49, 1.49, 4.45], ["S", 4.45, 1.49, 1.49], ["S", -1.47, 4.47, -1.47], ["S", -1.5, 1.5, -4.46], ["S", -4.46, 1.5, -1.5]]}}}, "notes": {"on all the methods": ["Charges from 0 to −2 were calculated, in a supercell of 54 atoms whose images lie 12.6 Å apart. There, at one mean-value k-point, away from Γ, VASP relaxed 59 defect structures with PBEsol, and then, with r²SCAN+rVV10, the best at each charge that the defect held. A relaxation stops, often at its first step in the second functional, once it is predicted to gain under 4 meV more in the first or 8 meV in the second (16 after its first step), and that gain is counted. One that runs out of steps may have up to 50 meV left. The size correction (after Kumagai and Oba) uses a static permittivity of over 200. Of the structures in PBEsol, 48 began from random places, at charges of 0 and −2, and 15 of these came to no usable end. An earlier best structure at each such charge was also relaxed further in PBEsol, towards a tolerance of 0.2 meV. Where PBEsol left other forms near the best there, the lowest few were relaxed in r²SCAN+rVV10 too. Last, two in PBEsol began from the best structure of a nearby charge. That stage found no clearly lower state that is counted. Since the first supercell's size can decide between close structures, two more of them, at a charge of 0, were relaxed in r²SCAN+rVV10 in a larger one too. No clearly lower state came of that.", "No run was made at a positive charge, since the search stops where PBEsol shows no level of the defect's own for more holes, so such a state isn't ruled out.", "Only its likeliest places and some random ones were calculated, so a lower one may have been missed.", "A guest that takes a host atom's site, and leaves that atom between the others, can count as this defect too, but the search often misses such forms. The values aren't compared with those of the two as separate defects, which may cost less.", "Only the nearest neighbours are listed, so longer bonds may be left out.", "Every value leaves out spin–orbit coupling, which in r²SCAN+rVV10 narrows the host's gap by 0.48 eV (82%).", "The host was relaxed with its symmetry kept. On a coarser k-mesh that both codes took, VASP's gap with the supercell's PAW files differs from our DFT code's in HSE06 by +0.011 eV (+1.4%), and in DD-RSH-CAM by +0.051 eV (+8.7%). The conduction-band bottom is set by our DFT code's gap, so depths below it from VASP's cells would change by as much against VASP's own.", "DD-RSH-CAM's share of exact exchange comes from the electronic permittivity in r²SCAN, and wasn't made self-consistent. Fitted to the screening in the random-phase approximation on r²SCAN's bands, its inverse range is 1.22 Å⁻¹.", "Spin–orbit coupling closes the host's gap in r²SCAN, or nearly does, and may invert its bands, so that gap's change may understate how far the edges move.", "The search can still miss a lower structure. In 91 settled defects of a random sample, twelve further random starting structures at each charge that they held lowered the least energy at some Fermi level by over 0.1 eV in 11, in r²SCAN's first supercell. The median of those falls was 0.4 eV (17% of the gap), and the largest 1.9 eV. Counting unstable charges too, 27 of 424 states fell by over 0.1 eV. This record's search had one more round than was tested there, and how often that still misses a structure wasn't measured.", "To scale any error here, 0.1 eV is 12% of this crystal's gap in HSE06. The tests and other runs of ours that the methods' notes cite mostly used earlier builds of the programs."], "on r²SCAN+rVV10": ["Aligned by the mean electrostatic potential, HSE06's valence-band top lies 0.15 eV below r²SCAN+rVV10's, and its conduction-band bottom 0.06 eV above r²SCAN+rVV10's, whose gap is 0.60 eV with the supercell's settings. Unless it is said below, a deep level stays put while those edges move, so its depth changes by that edge's shift.", "With r²SCAN+rVV10, VASP also relaxed the states that are stable or nearly so in a larger supercell, of 128 atoms whose images lie 16.8 Å apart, and corrected them likewise. That changed their energies by +0.12 eV at 0 and +0.02 eV at −2. In that cell they and the perfect crystal were last relaxed with four k-points in place of one, which by itself changed their energies by up to 0.04 eV. The results include those changes, while the structures are the first cell's. Any other charge takes the change of the nearest one that was repeated. Counting from the valence-band top, the first cell alone gave (0/−2) at 0.28 eV.", "The level (0/−2) takes more than one electron at once (negative U), and there the charge −1 lies 0.23 eV higher by a hydrogen-like estimate.", "At a charge of −2, it has 4 Pb at 2.30 Å. At a charge of 0, it has 1 S at 1.66 Å.", "From its element at 0 K, whatever else that would form, it costs 2.12 eV less.", "O₂ is taken as no richer than at 1000 K and 1 bar, and all else is at 0 K.", "The chemical potentials rest on energies at 0 K in r²SCAN+rVV10, by our DFT code, of the elements, the host and any competing phases, each relaxed within its symmetry and searched for lower magnetic states in small cells. Those phases were picked from lists of known and predicted crystals by earlier calculations and learned potentials' estimates, so one may have been missed. Unmeasured cells that seem to be only the host with a little of the guest weren't counted."], "on HSE06": ["Our DFT code then relaxed the perfect cell and two of the defect's structures in HSE06, on the same lattice but without dispersion forces. The perfect cell's atoms hardly moved. The valence-band top is the perfect cell's highest level, moved by HSE06's step from its k-point to the true top, and the gap of 0.8 eV is HSE06's by our DFT code.", "At each structure's end our DFT code searched for a lower electronic state, with the net spin free. The atoms were held in that search, so it can miss a state that is lower only once they have moved. For the states that count it found none more than 0.03 eV lower.", "With r²SCAN+rVV10, VASP also relaxed the states that are stable or nearly so in a larger supercell, of 128 atoms whose images lie 16.8 Å apart, and corrected them likewise. That changed their energies by +0.12 eV at 0 and +0.02 eV at −2. In that cell they and the perfect crystal were last relaxed with four k-points in place of one, which by itself changed their energies by up to 0.04 eV. HSE06 wasn't run in that cell, and its energies at those charges are given the same changes. Any other charge takes the change of the nearest one that was repeated.", "As the Fermi level rises through the gap, the defect's charge goes from 0 to −2. (0/−2) lies 0.34 eV above the valence-band top and 0.47 eV below the conduction-band bottom. It takes more than one electron at once (negative U), and there the charge −1 lies 0.33 eV higher by a hydrogen-like estimate. No positive state was found to be stable in the gap.", "Counting from the valence-band top, the study from r²SCAN+rVV10's energies, in the same gap, has (0/−2) at 0.23 eV.", "At a charge of −2, it has 4 Pb at 2.30 Å. At a charge of 0, it has 1 S at 1.63 Å.", "The defect's own relaxation in HSE06 gained 0.02 eV at 0 and 0.01 eV at −2."], "on DD-RSH-CAM": ["Our DFT code then relaxed the perfect cell and two of the defect's structures in DD-RSH-CAM, on the same lattice but without dispersion forces. The perfect cell's atoms hardly moved. The valence-band top is the perfect cell's highest level, moved by DD-RSH-CAM's step from its k-point to the true top, and the gap of 0.6 eV is DD-RSH-CAM's by our DFT code. DD-RSH-CAM's share of exact exchange falls from 100% at short range to 7% at long range, which is the inverse of the crystal's electronic permittivity, and is half way between at 0.4 Å.", "At each structure's end our DFT code searched for a lower electronic state, with the net spin free. The atoms were held in that search, so it can miss a state that is lower only once they have moved. For the states that count it found none more than 0.03 eV lower.", "With r²SCAN+rVV10, VASP also relaxed the states that are stable or nearly so in a larger supercell, of 128 atoms whose images lie 16.8 Å apart, and corrected them likewise. That changed their energies by +0.12 eV at 0 and +0.02 eV at −2. In that cell they and the perfect crystal were last relaxed with four k-points in place of one, which by itself changed their energies by up to 0.04 eV. DD-RSH-CAM wasn't run in that cell, and its energies at those charges are given the same changes. Any other charge takes the change of the nearest one that was repeated.", "As the Fermi level rises through the gap, the defect's charge goes from 0 to −2. (0/−2) lies 0.26 eV above the valence-band top and 0.33 eV below the conduction-band bottom. It takes more than one electron at once (negative U), and there the charge −1 lies 0.25 eV higher by a hydrogen-like estimate. No positive state was found to be stable in the gap.", "Counting from the valence-band top, the study from r²SCAN+rVV10's energies, in HSE06's gap of 0.8 eV, has (0/−2) at 0.23 eV. That puts (0/−2) 0.57 eV below HSE06's conduction-band bottom.", "At a charge of −2, it has 4 Pb at 2.29 Å. At a charge of 0, it has 1 S at 1.61 Å.", "The defect's own relaxation in DD-RSH-CAM gained 0.04 eV at 0 and 0.01 eV at −2."]}, "run_times": ["HSE06 single point, with a search for lower states, in our DFT code (54 atoms): 1,338 s on 8 vCPUs (Intel Xeon).", "HSE06 relaxation, with a search for lower states, in our DFT code, 3 runs (54 to 55 atoms): 324 to 1,485 s each on 8 vCPUs (Intel Xeon).", "HSE06 band edges of the host in our DFT code (2 atoms): 18 s on 16 vCPUs (Intel Xeon).", "DD-RSH-CAM single point, with a search for lower states, in our DFT code (54 atoms): 487 s on 8 vCPUs (AMD EPYC).", "DD-RSH-CAM relaxation, with a search for lower states, in our DFT code, 3 runs (54 to 55 atoms): 248 to 1,566 s each on 8 vCPUs (AMD EPYC, Intel Xeon).", "DD-RSH-CAM band edges of the host in our DFT code (2 atoms): 14 s on 16 vCPUs (AMD EPYC).", "HSE06 single point of a reference in our DFT code (2 atoms): 10 s on 8 vCPUs (AMD EPYC).", "r²SCAN+rVV10 single point, with a search for lower states, in our DFT code, 3 runs (54 to 55 atoms): 65 to 118 s each on 8 vCPUs (AMD EPYC, Intel Xeon).", "r²SCAN+rVV10 single point of a reference in our DFT code (2 atoms): 19 s on 8 vCPUs (AMD EPYC)."]}